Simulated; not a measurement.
{"formula": "Sc2Co3Si", "space_group": "P6_3/mmc", "property": "phonon-limited electrical resistivity", "method": {"name": "An attempt at harmonic phonons and their coupling to the electrons by linear response in r²SCAN, without spin–orbit coupling, and then at the Boltzmann equation, whose result our own script scales to the converged plasma energy", "program": "dft", "known_error": "In our tests it gave 0.35 to 1.6 times the measured resistivities of 37 compounds, and typically 0.85 times."}, "notes": ["The remaining notes are on the crystal's structure and ground state.", "r²SCAN puts the magnetic metals Cr, Fe and Co too low in energy beside many of their compounds, so one that has been made can seem unstable, most of all where that element is among its competing phases.", "r²SCAN can give a metal moments that are too large, or that the real one lacks, and can choose the wrong order."], "caution": "Some of these results are doubtful; see the notes after them.", "values": {"resistivity_300K_microohm_cm": null}, "structure": {"cell": {"a": 4.911, "c": 7.949}, "sites": [["Sc", "4f", "1/3", "2/3", 0.0668], ["Co", "6h", 0.8282, 0.6564, 0.25], ["Si", "2a", 0, 0, 0]], "relaxed_in": "r²SCAN", "starting_structure": "a calculated one from the Materials Project"}, "ground_state": {"method": "r²SCAN", "program": "dft", "energy_above_hull_meV_per_atom": 15, "magnetic_order": "antiferromagnetic"}, "notes_on_the_results": {"notes": ["No value is given. The ground state has moments, which a run in PBEsol didn't keep, and this calculation is of the crystal without them.", "The run's numbers follow all the same. They may be far off.", "The DFT code relaxed the crystal again in r²SCAN, where its volume is 4.0% smaller and its cell's proportions change by 9%. Linear response gave its harmonic phonons and their coupling to the electrons, on a mesh that stands for a supercell 15 Å wide. The electrons' smearing of 0.4 eV, with which the phonons were calculated, can hide a weak charge-density wave. For the sums over the Fermi surface, the phonons and their coupling were interpolated onto a much denser mesh.", "By the Boltzmann equation, phonons give a perfect crystal 47.4 μΩ cm at 300 K, as the inverse of its mean conductivity. It is 82.7 in the plane of a and b, and 25.5 along c.", "Carriers, in r²SCAN: a plasma energy of 2.81 eV, 0.73 states per eV per atom at the Fermi level, and a root mean square speed of 0.23 × 10⁶ m/s. The plasma energy is a root mean square over directions. It is 2.14 in the plane of a and b, and 3.81 along c.", "Scattering: λ = 0.32, and λ_tr = 0.34 with each collision counted by how much it turns the current. Half of λ_tr comes from phonons under 22.3 meV. The lifetime, by Drude's formula, is 13.1 fs.", "In μΩ cm, the resistivity is 1207 λ_tr over the square of the plasma energy in eV, times 0.93 for how fully 300 K excites the phonons, and times 0.99 for the rest: the current favours the states that scatter least, and the bands change within kT of the Fermi level. With only the temperature and the phonons' excitation changed, as in Ziman's formula, it rises by 0.381% per K at 300 K, and falls to 5.41 μΩ cm at 77 K, where that formula errs high. Half of the resistivity at 77 K comes from phonons under 20.7 meV.", "The mean free path, weighted by the current, is 3.55 nm. A square wire 8 nm wide along c, the best of three directions at right angles, would have 31.4 μΩ cm, if its walls scatter every electron diffusely. Wires in other directions may differ: in our two tests on cubic metals, they gave up to 7% more in NiAl, and about twice as much in ReO₃.", "By Drude's formula, the resistivity is scaled from the plasma energy on the Fermi surface's mesh to the converged one. The mean free path isn't scaled, and its change with the mesh isn't given. With an eighth of the points on the mesh for the Fermi surface, the resistivity comes out within 1%, and the wire's differs by 2%. The full mesh's density of states is within 3% of the converged one. The phonons' own mesh wasn't refined. At q = (0.5, 0, 0) and q = (0.5, 0, 0.5) in the reciprocal axes of the cell that is given, where a distortion would double the primitive cell, the phonons are merely interpolated, so an instability there could be missed."]}, "run_times": {"this_property": ["r²SCAN single point, 2 runs (12 atoms): 6 s (75 k-points) and 25 s (700 k-points) on 4 vCPUs (Intel Xeon).", "r²SCAN relaxation, 2 runs (12 atoms, 320 k-points): 15 s (2 steps) and 19 s (6 steps) on 4 vCPUs (Intel Xeon 6975P-C).", "r²SCAN DFPT electron–phonon coupling with its ground state, Boltzmann resistivity and Eliashberg equations (12 atoms, 144 k-points, 18-point q-mesh, 3,888-point fine k- and q-mesh): 15 min on 60 vCPUs (Intel Xeon).", "Together these used 15 vCPU-hours."]}}